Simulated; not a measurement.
{"formula": "LaMnFeP2", "space_group": "I-4m2", "property": "electric field gradients and quadrupole couplings", "method": {"name": "r²SCAN", "program": "dft", "known_error": "In our tests on 74 crystals, none a known magnet or with a U, 83 quadrupole couplings lay typically 10% from the measured ones, but small ones can be far off, and in four salts with nearly degenerate d orbitals Fe's Mössbauer splittings were mostly 1.6 to 3 times too large."}, "notes": ["The gradients are for atoms at rest. Vzz is the tensor's principal value of largest size. A coupling is the size of eQVzz/h, for the isotope's tabulated quadrupole moment Q (Stone, IAEA, INDC(NDS)-0833, 2021).", "The gradients are those of the magnetic state, whose order, uneven filling of the orbitals or slight distortion can give a site a gradient or an asymmetry that the structure's symmetry forbids. Where it makes a site's atoms differ, the largest is given. An NQR line leaves out the hyperfine field of that order, which would split it.", "The remaining notes are on the crystal's structure and ground state.", "r²SCAN puts the magnetic metals Cr, Fe and Co too low in energy beside many of their compounds, so one that has been made can seem unstable, most of all where that element is among its competing phases.", "r²SCAN can give a metal moments that are too large, or that the real one lacks, and can choose the wrong order."], "caution": "Some of these results are doubtful; see the notes after them.", "values": {"sites": {"La": {"Vzz_1e21_V_per_m2": 2.42, "asymmetry": 0.73, "isotope": "139La", "quadrupole_coupling_size_MHz": 12.0, "highest_NQR_line_MHz": 2.43}, "Mn": {"Vzz_1e21_V_per_m2": 2.72, "asymmetry": 0.98, "isotope": "55Mn", "quadrupole_coupling_size_MHz": 21.7, "highest_NQR_line_MHz": 5.75}, "Fe": {"Vzz_1e21_V_per_m2": -2.44, "asymmetry": 0.78}, "P": {"Vzz_1e21_V_per_m2": -1.74, "asymmetry": 0.09}}}, "structure": {"cell": {"a": 3.862, "c": 11.701}, "sites": [["La", "2a", 0, 0, 0], ["Mn", "2c", 0, 0.5, 0.25], ["Fe", "2d", 0, 0.5, 0.75], ["P", "4e", 0, 0, 0.3616]], "relaxed_in": "r²SCAN", "starting_structure": "a calculated one from the Open Quantum Materials Database"}, "ground_state": {"method": "r²SCAN", "program": "dft", "energy_above_hull_meV_per_atom": 88, "magnetic_order": "antiferromagnetic"}, "notes_on_the_results": {"notes": ["By Löwdin's projections, Mn's d orbitals hold 5.78 electrons, and dxy + dx²−y² − (dxz + dyz)/2 − dz² is +0.03, with z along the axis of Vzz. These counts move charge from anions to cations, so they compare only between sites with like neighbours, and to about 0.03 electron. A positive imbalance makes Vzz more positive, but uneven p orbitals, which aren't counted, often outweigh it.", "At La, Fe and P, a coarser mesh of k-points may change the gradient by up to a quarter, or by 0.04 × 10²¹ V/m² where it is small.", "Where the asymmetry is near 1, Vzz's sign and axis say little.", "The remaining notes are on the crystal's structure and ground state.", "In its magnetic order, a distortion strains the crystal by up to 0.8%, which is averaged out in the structure that is given."]}, "run_times": {"this_property": ["r²SCAN single point with electric field gradients, 2 runs (10 atoms, spin-polarised): 83 s (1,152 k-points) and 3.0 min (2,200 k-points) on 16 vCPUs (AMD EPYC).", "r²SCAN single point (10 atoms, 800 k-points, spin-polarised): 1.7 min on 16 vCPUs (AMD EPYC).", "Together these used 98 vCPU-minutes."]}}